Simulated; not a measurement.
{"formula": "RhPt2Au", "space_group": "R-3m", "property": "magnetic ordering temperature, exchange couplings and magnons", "method": {"name": "r²SCAN linear response, with a classical Monte Carlo", "program": "The DFT code and UppASD 6.0.2"}, "notes": ["The spins are turned slightly, with all the electrons free to relax, and the energy is mapped on E = −Σ J e·e over pairs of unit vectors, so a positive J favours parallel spins.", "The Curie–Weiss temperature is much rougher than an ordering temperature, and can have the wrong sign where couplings compete.", "A coupling's neighbours are the number of such pairs that an atom of its first site has, on average.", "The values leave out spin–orbit coupling.", "The remaining notes are on the crystal's structure and ground state.", "The magnetic orders were compared without spin–orbit coupling, which is strong on Rh, and can change which is lowest.", "r²SCAN can give a metal moments that are too large, or that the real one lacks, and can choose the wrong order."], "caution": "Some of these results are doubtful; see the notes after them.", "values": {"curie_temperature_K": null, "mean_field_temperature_K": 777, "curie_weiss_temperature_K": 734, "model_keeps_the_order": true, "magnon_bandwidth_meV": 825, "mean_spins_with_what_they_induce_μB": {"Rh": 1.25, "Pt": 0.37}, "chief_couplings": [{"pair": "Rh–Pt", "distance_Å": 2.73, "neighbours": 6, "J_meV": 20.3}, {"pair": "Rh–Pt", "distance_Å": 3.91, "neighbours": 6, "J_meV": -0.7}, {"pair": "Rh–Pt", "distance_Å": 4.8, "neighbours": 12, "J_meV": 1.9}, {"pair": "Rh–Pt", "distance_Å": 8.52, "neighbours": 6, "J_meV": -1.4}, {"pair": "Rh–Pt", "distance_Å": 8.52, "neighbours": 6, "J_meV": 0.2}, {"pair": "Rh–Rh", "distance_Å": 2.79, "neighbours": 6, "J_meV": 31.5}, {"pair": "Rh–Rh", "distance_Å": 5.59, "neighbours": 6, "J_meV": -4.9}, {"pair": "Rh–Rh", "distance_Å": 8.38, "neighbours": 6, "J_meV": -4.7}, {"pair": "Pt–Pt", "distance_Å": 2.79, "neighbours": 6, "J_meV": 7.7}, {"pair": "Pt–Pt", "distance_Å": 4.84, "neighbours": 6, "J_meV": 1.1}]}, "structure": {"cell": {"a": 2.794, "c": 27.654}, "sites": [["Rh", "3a", 0, 0, 0], ["Pt", "6c", 0, 0, 0.2537], ["Au", "3b", 0, 0, 0.5]], "relaxed_in": "r²SCAN", "starting_structure": "a calculated one from the Alexandria database"}, "ground_state": {"method": "r²SCAN", "program": "dft", "energy_above_hull_meV_per_atom": 48, "magnetic_order": "ferromagnetic", "kind_of_order_is_decided_in_this_method": false}, "notes_on_the_results": {"notes": ["In this calculation it is a metal.", "All of one atom's couplings add up to: Rh +266, Pt +123 meV. The model fades them out between 12 and 24 Å, and each sum is of the faded ones, though the chief couplings are given whole.", "This order isn't quite stable in the model, but cooling it in UppASD finds nothing that is lower by a thousandth of its energy.", "In a classical Monte Carlo (UppASD) it orders at 384 K, against 777 K in mean field. In two directions or three the order has next to no stiffness against a slow twist, since its couplings are weak there, or cancel. The Monte Carlo's figure then rests on what little holds the order together, and on the shape of the sample that was simulated, so it isn't given as a value. Whether and where the real crystal orders would also depend on quantum fluctuations and on the anisotropy, which is left out.", "The magnons are from linear spin-wave theory without anisotropy, and some spins twist almost freely, at least in one direction, so no stiffness is given for the long waves. The higher magnons would be broadened by the electrons' spin flips.", "The response is on a k-mesh of 1,568 points, with a smearing of 0.1 eV.", "A metal's distant couplings converge slowly. In our test on 142 metals of up to 16 atoms, by the force theorem, a k-mesh 1.5 times as fine, with the couplings faded out by 36 Å, changed the mean-field temperature by a median 1%. It changed those stiffnesses and magnon speeds that we would give as values by a median 3%, and one in ten by over 14%, and it reversed the order's stability against small turns in 9 of the metals.", "The remaining notes are on the crystal's structure and ground state.", "The magnetic order is undecided, since the lowest states are too close to rank with confidence."]}, "run_times": {"this_property": ["r²SCAN single point (4 atoms, 256 k-points, spin-polarised, light settings): 5 s on 4 vCPUs (AMD EPYC).", "r²SCAN single point with exchange couplings (4 atoms, 1,568 k-points, spin-polarised): 12 min on 8 vCPUs (Intel Xeon).", "UppASD, classical Heisenberg Monte Carlo temperature scan with the model's ground state and spin waves (3 spins and 4,182 couplings per cell, supercells of some thousands of spins): 15 min on 4 vCPUs (AMD EPYC).", "Together these used 2.6 vCPU-hours."]}}